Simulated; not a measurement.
{"formula": "Cs2LiP", "space_group": "Cmcm", "property": "electric field gradients and quadrupole couplings", "method": {"name": "r²SCAN+rVV10", "program": "dft", "known_error": "In our tests on 74 crystals, 83 quadrupole couplings of various elements lay typically 10% from the measured ones, and within 25% four times in five, though small ones can be far off."}, "notes": ["The gradients are for atoms at rest. Vzz is the tensor's principal value of largest size. A coupling is the size of eQVzz/h, for the isotope's tabulated quadrupole moment Q (Stone, IAEA, INDC(NDS)-0833, 2021).", "The remaining notes are on the crystal's structure and ground state.", "The gap in r²SCAN+rVV10 is typically 20 to 30% too narrow, by our tests."], "values": {"sites": {"Cs": {"Vzz_1e21_V_per_m2": -8.04, "asymmetry": 0.42, "isotope": "133Cs", "quadrupole_coupling_size_MHz": 0.667, "highest_NQR_line_MHz": 0.14}, "Li": {"Vzz_1e21_V_per_m2": -0.5, "asymmetry": 0.08, "Vzz_axis": "towards a neighbouring P", "isotope": "7Li", "quadrupole_coupling_size_MHz": 0.481, "highest_NQR_line_MHz": 0.241}, "P": {"Vzz_1e21_V_per_m2": -1.08, "asymmetry": 0.47}}}, "structure": {"cell": {"a": 11.03, "b": 7.836, "c": 6.354}, "sites": [["Cs", "8g", 0.1671, 0.3578, 0.25], ["Li", "4a", 0, 0, 0], ["P", "4c", 0, 0.7726, 0.25]], "relaxed_in": "r²SCAN+rVV10", "starting_structure": "a calculated one from the Alexandria database"}, "ground_state": {"method": "r²SCAN+rVV10", "program": "dft", "energy_above_hull_meV_per_atom": 0, "magnetic_order": "none"}, "notes_on_the_results": {"notes": ["Among the atoms of Li, Vzz lies along 2 different directions."]}, "run_times": {"this_property": ["r²SCAN+rVV10 single point with electric field gradients (8 atoms, 144 k-points): 21 s on 4 vCPUs (Intel Xeon)."]}}